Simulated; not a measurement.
{"material": "an amorphous solid of 82.9% SiO₂, 11.5% B₂O₃, 4.3% Na₂O, 1.3% Al₂O₃ by moles", "nominal_atomic_percent": {"Al": 0.78, "B": 7.09, "Na": 2.63, "O": 64.04, "Si": 25.46}, "how_its_cells_were_made": "The learned potential PET-MAD-S 1.6 cooled 6 melts of about 99 atoms (starting temperature 4400 to 4500 K) at 120 K/ps, with its pressure corrected to DFT's, to 45% of their starting temperature, and then to 300 K in a few ps. VASP, in r²SCAN+rVV10 without spin, then relaxed each glass's atoms and volume at 0 K. Springs kept the hot anions from pairing. So fast a quench leaves more disorder than a real glass has, and the composition may really crystallise or unmix.", "caution": "Some of these results are doubtful; see the notes after them.", "cell": "Number 6 of 6. One cell's values scatter about the glass's.", "atoms_in_the_cell": {"Al": 1, "B": 7, "Na": 2, "O": 63, "Si": 25}, "structure": {"method": "A learned potential's quench, last relaxed in r²SCAN+rVV10 by our DFT code.", "cubic_cell_side_angstrom": 11.312, "positions_angstrom": {"Al": [[7.53, 2.65, 5.18]], "B": [[0.67, 4.18, 0.64], [3.11, 6.22, 5.78], [8.14, 0.51, 7.15], [5.48, 7.11, 5.16], [5.51, 7.49, 0.12], [9.09, 2.44, 10.65], [5.91, 1.85, 2.87]], "Na": [[7.51, 10.32, 10.09], [8.54, 3.46, 2.4]], "O": [[9.17, 3.41, 9.68], [3.33, 0.67, 1.17], [2.16, 3.26, 7.39], [6.84, 9.61, 5.57], [0.7, 1.27, 6.37], [5.34, 6.2, 0.51], [10.51, 8.08, 8.54], [8.17, 11.06, 8.12], [2.49, 0.52, 3.68], [4.56, 10.59, 4.61], [10.92, 3.65, 6.7], [2.62, 5.81, 6.99], [0.17, 3.12, 4.25], [5.2, 8.09, 4.23], [4.57, 2.03, 3.23], [0.22, 7.77, 6.07], [6.08, 3.23, 5.92], [0.1, 5.94, 9.65], [0.4, 9.98, 2.2], [9.37, 7.31, 10.76], [3.75, 0.75, 9.85], [0.25, 2.06, 8.72], [6.4, 0.87, 10.49], [6.1, 1.32, 1.62], [1.31, 5.37, 0.52], [8.18, 1.31, 6.16], [7.19, 3.94, 8.05], [9.01, 5.81, 8.63], [2.09, 2.66, 2.41], [8.95, 3.68, 4.84], [2.5, 9.22, 3.67], [4.47, 8.35, 0.08], [6.44, 3.81, 1.29], [4.48, 6.31, 5.63], [5.46, 1.89, 8.15], [1.28, 0.78, 10.81], [11.22, 3.84, 1.75], [2.1, 8.12, 1.41], [2.19, 6.48, 4.81], [2.15, 10.5, 5.9], [5.22, 2.88, 10.67], [2.26, 7.37, 10.28], [7.82, 6.11, 1.31], [6.98, 2.13, 3.63], [6.68, 9.94, 2.99], [8.99, 8.37, 6.56], [8.09, 2.41, 0.24], [4.56, 4.3, 7.89], [8.51, 8.37, 4.01], [7.2, 5.08, 10.37], [11.05, 10.14, 7.03], [2.59, 9.95, 10.89], [11.09, 1.25, 2.47], [8.56, 8.73, 1.44], [10.89, 5.56, 4.85], [6.77, 7.97, 11.09], [2.53, 4.92, 9.44], [0.76, 3.32, 10.91], [10.1, 1.54, 10.81], [11.18, 10.9, 4.58], [0.39, 7.64, 3.41], [9.24, 10.74, 2.89], [6.78, 7.02, 5.66]], "Si": [[0.61, 11.04, 6.01], [10.53, 8.6, 7.02], [6.44, 2.26, 0.35], [0.59, 6.82, 4.81], [5.16, 1.55, 9.7], [0.51, 2.68, 2.75], [5.79, 3.35, 7.47], [0.69, 2.59, 7.29], [0.28, 1.91, 10.3], [10.82, 11.06, 3.02], [2.77, 0.23, 11.03], [2.98, 4.56, 7.94], [1.33, 8.73, 2.67], [2.95, 10.52, 4.49], [8.13, 4.56, 9.17], [10.49, 4.02, 5.17], [10.07, 6.78, 9.39], [6.64, 5.2, 0.56], [5.79, 9.61, 4.32], [8.17, 7.48, 0.5], [3.2, 1.49, 2.58], [7.81, 8.29, 5.49], [8.25, 9.47, 2.84], [1.58, 5.9, 10.3], [2.85, 8.44, 0.02]]}}, "density": {"method": "The volume that VASP's r²SCAN+rVV10 gave after the learned potential's quench.", "known_error": "It was 4% from the measured density (root mean square) in 45 oxide glasses and dense films.", "g_per_cm3": 2.13}, "thermal_conductivity": {"method": "Calculated by the harmonic theory of Allen and Feldman, in r²SCAN+rVV10 without spin, by our plane-wave PAW DFT code. That relaxed the cell's atoms again at its volume, to 0.003 eV/Å, and found its force constants by perturbation theory, at 500 eV and Γ. They were interpolated to 4×4×4 wavevectors, with the long-ranged forces of the Born charges. A mode's diffusivity sums its couplings to the others by the heat flux, and we gave that sum's delta function a Gaussian's standard deviation of 1.6 meV, which is four spacings of the lower half of the modes. The modes have Bose–Einstein statistics, and the structure is frozen at every temperature. Anharmonicity, the long free paths of sound waves, any electrons' heat and a film's interfaces are left out.", "known_error": "It usually reads low, and it failed its check on films. For about 55 bulk oxide glasses at room temperature, it gave a median 0.8 of the measured value, and 0.65 to 1.1 for eight in ten. About a quarter of those were measured as diffusivities, which we multiplied by our own heat capacities. For 19 oxide and nitride films the median was 0.8 too, but that range was 0.5 to 1.6, and it predicted the changes between one laboratory's films no better than assuming none. In–Zn and In–Ga–Zn oxides read 0.45 to 0.75, and no oxide of Hf or Zr could be checked. Other temperatures are nearly unchecked, and the cold values can be much lower still, as Si₃N₄'s was at 100 K.", "at_300_k_w_per_m_k": 0.864, "along_x_y_and_z_at_300_k_w_per_m_k": [1.07, 0.762, 0.759], "by_temperature_w_per_m_k": {"100 K": 0.451, "150 K": 0.611, "200 K": 0.723, "250 K": 0.804, "300 K": 0.864, "400 K": 0.948, "500 K": 1.0, "600 K": 1.03}}, "dielectric_response": {"method": "Perturbation theory in r²SCAN+rVV10 by our DFT code, on a shifted 2×2×2 mesh, with the ions' part from the harmonic modes at Γ. One soft mode can dominate that part in a cell.", "known_error": "These weren't themselves checked against measurements. In 356 oxide cells both constants were a median 2% above those of a method in VASP, whose static constant erred by about 25% against measured oxides. That one was 1.6 to 1.8 times too high for five of nine films with much La or Zr, and only 0.4 to 0.6 of the four highest measured constants, those of Nb₂O₅, SrTa₂O₆, LaLuO₃ and a bismuth borate.", "electronic_dielectric_constant": 2.12, "static_dielectric_constant": 4.11, "mean_born_charges_e": {"Al": 2.79, "B": 2.07, "Na": 1.11, "O": -1.58, "Si": 3.19}}, "notes_on_the_results": {"caution": ["In this cell, as last relaxed in r²SCAN+rVV10 by our DFT code, boron has only two neighbours within 2 Å at 1 of 7 sites. The learned potential's fast quench often leaves such atoms, which a real glass needn't have. In r²SCAN+rVV10, cells with them typically have a harmonic mode at 1,800 to 2,100 cm⁻¹, which cells without them lack."]}, "run_times": ["r²SCAN+rVV10 relaxation, perturbation theory with a field and Allen–Feldman sums in our DFT code (98 atoms): 445 s on 16 vCPUs (AMD EPYC)."]}